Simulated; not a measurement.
{"formula": "LaAu4Al4", "space_group": "P4_2/nmc", "property": "optical response and colour of a metal", "method": {"name": "r²SCAN", "program": "dft", "known_error": "In our tests on 21 metals, its reflectance near 633 nm missed the measured one by 4 percentage points in the median, but by 19 to 28 in copper, TiN and AuAl₂, and in an earlier test by 38 in VN."}, "notes": ["The spectrum is that of independent particles, without local fields or spin–orbit coupling. The free electrons' damping isn't calculated, but taken as 0.1 eV. The transitions between bands are smeared by 0.1 eV, and their lifetimes, which would smooth peaks and dips, are left out.", "A reflectance is a flat surface's at normal incidence, and the colour is that of its mirror reflection in daylight. They and ε are means over polarisations. The film is free-standing and has that mean ε, and the sunlight is AM1.5G. The sphere is far smaller than the wavelength, and a value for a range is a mean over photon energy. The dip is the lowest clear local minimum from 390 to 750 nm, and its place is only rough.", "r²SCAN puts the filled d bands of Au too high, so any transitions from them begin too low, in a true metal by some tenths of an eV. r²SCAN misplaces the f levels of La, so the transitions from or to them are unreliable.", "The lowest plasmon is taken as the first energy at which ε₁ rises through zero with an ε₂ under 2, or under 5 if that zero is sharp. The strongest peak of energy loss can lie far higher. Over 8 eV ε₁ often grazes zero, so the plasmon can be many eV wide, and another zero could have counted. Its energy hasn't been tested against measurement."], "values": {"unscreened_plasma_energy_of_free_electrons_eV": 4.45, "least_unscreened_plasma_energy_over_polarisations_eV": 3.52, "polarisation_of_plasmon_and_onset": "across c", "lowest_plasmon_eV": 12.62, "interband_onset_eV": null, "reflectance_percent": {"450 nm": 57, "550 nm": 60, "633 nm": 61, "650 nm": 62}, "permittivity_at_633_nm": {"ε1": -5.6, "ε2": 21}, "dip_in_reflectance": {"wavelength_nm": 390, "reflectance_percent": 52}, "interband_ε2": {"0.5 eV": 73, "0.75 eV": 45, "1 eV": 45, "1.25 eV": 37, "1.5 eV": 26, "2 eV": 21, "3 eV": 12, "5 eV": 5.5}, "plasmonic_quality_−ε1/ε2_at_633_nm": 0.26, "colour_CIELAB": {"L*": 82, "a*": 0, "b*": 3, "C*": 3}, "sunlight_absorbed_by_an_opaque_piece_percent": 36, "daylight_through_a_10_nm_film_percent": 22, "width_of_hyperbolic_range_eV": 0.0, "absorption_of_a_small_sphere_in_water_um2_per_um3": {"400 to 700 nm": 16, "700 to 1350 nm": 4.4}, "mean_interband_ε2_from_800_to_2500_nm": 42}, "structure": {"origin_choice": 2, "cell": {"a": 6.302, "c": 8.78}, "sites": [["La", "2a", 0.75, 0.25, 0.75], ["Au", "8g", 0.25, 0.031, 0.5631], ["Al", "8g", 0.25, 0.0213, 0.8561]], "relaxed_in": "r²SCAN", "starting_structure": "a calculated one from the Alexandria database"}, "ground_state": {"method": "r²SCAN", "program": "dft", "energy_above_hull_meV_per_atom": 52, "magnetic_order": "none"}, "notes_on_the_results": {"notes": ["The free electrons' plasma energy is 4.45 eV (4.8 across c and 3.5 along c). The plasmon is given for light polarised across c, where the crystal conducts best. With the transitions between bands, the lowest plasmon lies at 12.62 eV, where that polarisation's ε₁ rises through zero and ε₂, with the free electrons' part, is 1.3.", "For light polarised across c, the ε₂ of the transitions between bands is already over 1 at 0.3 eV, the lowest energy that is looked at, so no onset is given. A clear window, in which it stays under 1 just above the plasmon, is looked for only where the plasmon lies under 5 eV.", "At 633 nm, by axis, ε is −9.0 + 20i across c and 1.3 + 25i along c. Depending on the polarisation, it reflects 64% across c and 56% along c, a contrast of 8 points.", "The absorption of a small sphere of it in water has no strong, clear peak between 0.5 and 5 eV, but rises to 98 μm² per μm³ by 5 eV. The sphere's plasmon needs ε₁ near −3.5 and a small ε₂.", "From 1.52 eV to 2.03 eV, ε₁ is negative for one polarisation and positive for another, and that is the widest of several such stretches. But to count as hyperbolic it has to be larger in size than ε₂ in both, and no such range is 0.05 eV wide. Within that stretch it comes nearest at 1.72 eV, where ε is −12 + 24i across c and 3.1 + 23i along c."]}, "run_times": {"this_property": ["r²SCAN single point with independent-particle optics (18 atoms, 245 k-points, 227 bands, k·p interpolation between the k-points): 3.0 min on 4 vCPUs (AMD EPYC)."]}}